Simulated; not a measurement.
{"formula": "Hf3Mn2Pt", "space_group": "P4/mmm", "property": "optical response and colour of a metal", "method": {"name": "r²SCAN", "program": "dft", "known_error": "In our tests on 21 metals, its reflectance near 633 nm missed the measured one by 4 percentage points in the median, but by 19 to 28 in copper, TiN and AuAl₂, and in an earlier test by 38 in VN."}, "notes": ["The spectrum is that of independent particles, without local fields or spin–orbit coupling. The free electrons' damping isn't calculated, but taken as 0.1 eV. The transitions between bands are smeared by 0.1 eV, and their lifetimes, which would smooth peaks and dips, are left out.", "A reflectance is a flat surface's at normal incidence, and the colour is that of its mirror reflection in daylight. They and ε are means over polarisations. The film is free-standing and has that mean ε, and the sunlight is AM1.5G. The sphere is far smaller than the wavelength, and a value for a range is a mean over photon energy. The dip is the lowest clear local minimum from 390 to 750 nm, and its place is only rough.", "The lowest plasmon is taken as the first energy at which ε₁ rises through zero with an ε₂ under 2, or under 5 if that zero is sharp. The strongest peak of energy loss can lie far higher. Over 8 eV ε₁ often grazes zero, so the plasmon can be many eV wide, and another zero could have counted. Its energy hasn't been tested against measurement."], "structure": {"cell": {"a": 3.209, "c": 9.536}, "sites": [["Hf", "1a", 0, 0, 0], ["Hf", "2g", 0, 0, 0.3193], ["Mn", "2h", 0.5, 0.5, 0.1697], ["Pt", "1d", 0.5, 0.5, 0.5]], "relaxed_in": "r²SCAN", "starting_structure": "a calculated one from the Alexandria database"}, "values": {"unscreened_plasma_energy_of_free_electrons_eV": 3.54, "least_unscreened_plasma_energy_over_polarisations_eV": 3.35, "polarisation_of_plasmon_and_onset": "none, as they are those of the mean ε", "lowest_plasmon_eV": 15.82, "interband_onset_eV": null, "reflectance_percent": {"450 nm": 52, "550 nm": 53, "633 nm": 54, "650 nm": 55}, "permittivity_at_633_nm": {"ε1": 3.8, "ε2": 24}, "dip_in_reflectance": {"wavelength_nm": 500, "reflectance_percent": 51}, "interband_ε2": {"0.5 eV": 25, "0.75 eV": 29, "1 eV": 32, "1.25 eV": 38, "1.5 eV": 31, "2 eV": 23, "3 eV": 22, "5 eV": 8.8}, "colour_CIELAB": {"L*": 78, "a*": 1, "b*": 0, "C*": 1}, "sunlight_absorbed_by_an_opaque_piece_percent": 44, "daylight_through_a_10_nm_film_percent": 20, "width_of_hyperbolic_range_eV": 0.0, "absorption_of_a_small_sphere_in_water_um2_per_um3": {"400 to 700 nm": 10, "700 to 1350 nm": 3.6}, "mean_interband_ε2_from_800_to_2500_nm": 32}, "ground_state": {"method": "r²SCAN", "program": "dft", "energy_above_hull_meV_per_atom": 113, "magnetic_order": "none"}, "notes_on_the_results": {"notes": ["The free electrons' plasma energy is 3.54 eV (3.6 across c and 3.3 along c). The mean ε₁ first rises through zero at 0.53 eV, but with an ε₂ of 34 that is too damped to count as a plasmon. The lowest zero that is sharp, or has little loss, is the plasmon at 15.82 eV.", "Up to 8 eV, the mean ε₂ of the transitions between bands has local peaks of 38 at 1.2 eV and 13 at 5.8 eV. It is already over 1 at 0.3 eV, the lowest energy that is looked at, so no onset is given. A clear window, in which it stays under 1 just above the plasmon, is looked for only where the plasmon lies under 5 eV.", "At 633 nm, depending on the polarisation, it reflects 57% across c and 49% along c, a contrast of 7 points by the unrounded values.", "Between 0.5 and 5 eV, a small sphere of it in water absorbs with its most prominent peak at 4.55 eV, where its cross-section for each volume is 56 μm² per μm³ and ε is −1.4 + 7.9i for the polarisation that absorbs most. The sphere's plasmon needs ε₁ near −3.5 and a small ε₂.", "From 4.69 eV to 4.92 eV, ε₁ is negative for one polarisation and positive for another, and that is the widest of several such stretches. But to count as hyperbolic it has to be larger in size than ε₂ in both, and no such range is 0.05 eV wide. Within that stretch it comes nearest at 4.83 eV, where ε is 0.47 + 8.8i across c and −0.47 + 8.5i along c."]}, "run_times": {"this_property": ["r²SCAN single point with independent-particle optics (6 atoms, 588 k-points, 147-point k-mesh for the optics, 124 bands, k·p interpolation between the k-points): 65 s on 4 vCPUs (AMD EPYC)."]}}